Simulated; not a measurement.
{"property": "energy of a planar fault in a random alloy", "host": "GaAs", "host_structure": "zinc-blende", "alloy": "none", "fault": "intrinsic stacking fault on (1 1 1)", "series": ["The intrinsic stacking fault on (1 1 1) in zinc-blende Ga(1−x)In(x)As", "The intrinsic stacking fault on (1 1 1) in zinc-blende Ga(1−x)Al(x)As"], "definition": "The energy is the excess over the same cell before it slips, for each unit of area. This is a pure end of the alloys' series, in their cell and settings, which are less converged than those of a pure crystal's own record.", "method": "r²SCAN, with plane waves and PAW, in a leaning periodic cell of 144 atoms with no vacuum, and one fault in its 20 Å. Its volume and atoms were relaxed. After each slip the atoms and the cell's height relaxed again. The plane waves faded out smoothly about a cutoff of 390 eV, with Gaussian smearing of 0.02 eV, and energies are taken to zero width. It was relaxed on 2×2×1 k-points, and its energy is on 3×3×1. The DFT code's search for lower electronic states ran on each final structure, and included magnetic ones. HSE06 and PBEsol repeated it as single points on r²SCAN's structures, at 300 and 300 eV. The structures were scaled by 0.999 for PBEsol, which brings the pure host to that functional's own volume. HSE06 took the coarser mesh, and its energies add r²SCAN's change from that to the finer one. There is no spin–orbit coupling, and no vibration or temperature.", "known_errors": "The changes from the pure host missed their check against six measured alloys, of Cu, Ag, Ni and Ge. All fell, as measured, but five fell too far, and the median error was 91% (19 mJ/m²). In Cu that can take the energy below zero, where the measured ones stay positive. The one semiconductor was GeSi, whose measured change is within its own error. Real alloys needn't be random. Denser k-meshes moved three metallic alloys' energies by about 2 mJ/m² or less, which is up to a third of a small one. Six pure metals in this short cell were within 3 mJ/m² of their own records, which is 16% for Ag. Dilute cells from different seeds can be alike, and then understate the error.", "fault_energy_mJ_per_m2": {"r2SCAN": 51.5, "HSE06": 43.8, "PBEsol": 46.8}, "agreement": "The methods agree on the sign. They span 7.7, or 16% of their mean size.", "at_the_fault_r2SCAN": {"on_the_coarser_mesh_mJ_per_m2": 51.5, "expansion_along_the_normal_ang": 0.034, "bonds_across_a_plane": {"As–Ga": {"count": 36.0, "mean_ang": 2.457}}}, "before_the_slip_r2SCAN": {"a_ang": 5.668, "a_over_the_host's": 1.0, "bonds_in_the_cell": {"As–Ga": {"count": 288.0, "mean_ang": 2.454}}, "mean_bader_charges_e": {"Ga": 0.77, "As": -0.77}, "cell_ang": [[12.024, -6.942, 0.0], [0.0, 13.884, 0.0], [0.0, 0.0, 19.635]], "atoms_ang": ["Ga 2.004 1.157 0.409", "Ga 4.008 4.628 0.409", "Ga 6.012 1.157 0.409", "Ga 8.016 4.628 0.409", "Ga 10.020 1.157 0.409", "Ga 0.000 11.570 0.409", "Ga 2.004 8.099 0.409", "Ga 4.008 -2.314 0.409", "Ga 6.012 8.099 0.409", "Ga 8.016 -2.314 0.409", "Ga 10.020 -5.785 0.409", "Ga 0.000 4.628 0.409", "As 2.004 1.157 2.864", "As 4.008 4.628 2.864", "As 6.012 1.157 2.864", "As 8.016 4.628 2.864", "As 10.020 1.157 2.864", "As 0.000 11.570 2.864", "As 2.004 8.099 2.864", "As 4.008 -2.314 2.864", "As 6.012 8.099 2.864", "As 8.016 -2.314 2.864", "As 10.020 -5.785 2.864", "As 0.000 4.628 2.864", "Ga 4.008 2.314 3.681", "Ga 6.012 5.785 3.681", "Ga 8.016 2.314 3.681", "Ga 10.020 5.785 3.681", "Ga 0.000 9.256 3.681", "Ga 2.004 -1.157 3.681", "Ga 4.008 9.256 3.681", "Ga 6.012 -1.157 3.681", "Ga 8.016 -4.628 3.681", "Ga 10.020 -1.157 3.681", "Ga 0.000 2.314 3.681", "Ga 2.004 5.785 3.681", "As 4.008 2.314 6.136", "As 6.012 5.785 6.136", "As 8.016 2.314 6.136", "As 10.020 5.785 6.136", "As 0.000 9.256 6.136", "As 2.004 -1.157 6.136", "As 4.008 9.256 6.136", "As 6.012 -1.157 6.136", "As 8.016 -4.628 6.136", "As 10.020 -1.157 6.136", "As 0.000 2.314 6.136", "As 2.004 5.785 6.136", "Ga 0.000 0.000 6.954", "Ga 2.004 3.471 6.954", "Ga 4.008 0.000 6.954", "Ga 6.012 3.471 6.954", "Ga 8.016 0.000 6.954", "Ga 10.020 3.471 6.954", "Ga 0.000 6.942 6.954", "Ga 2.004 10.413 6.954", "Ga 4.008 6.942 6.954", "Ga 6.012 -3.471 6.954", "Ga 8.016 6.942 6.954", "Ga 10.020 -3.471 6.954", "As 0.000 0.000 9.409", "As 2.004 3.471 9.409", "As 4.008 0.000 9.409", "As 6.012 3.471 9.409", "As 8.016 0.000 9.409", "As 10.020 3.471 9.409", "As 0.000 6.942 9.409", "As 2.004 10.413 9.409", "As 4.008 6.942 9.409", "As 6.012 -3.471 9.409", "As 8.016 6.942 9.409", "As 10.020 -3.471 9.409", "Ga 2.004 1.157 10.226", "Ga 4.008 4.628 10.226", "Ga 6.012 1.157 10.226", "Ga 8.016 4.628 10.226", "Ga 10.020 1.157 10.226", "Ga 0.000 11.570 10.226", "Ga 2.004 8.099 10.226", "Ga 4.008 -2.314 10.226", "Ga 6.012 8.099 10.226", "Ga 8.016 -2.314 10.226", "Ga 10.020 -5.785 10.226", "Ga 0.000 4.628 10.226", "As 2.004 1.157 12.681", "As 4.008 4.628 12.681", "As 6.012 1.157 12.681", "As 8.016 4.628 12.681", "As 10.020 1.157 12.681", "As 0.000 11.570 12.681", "As 2.004 8.099 12.681", "As 4.008 -2.314 12.681", "As 6.012 8.099 12.681", "As 8.016 -2.314 12.681", "As 10.020 -5.785 12.681", "As 0.000 4.628 12.681", "Ga 4.008 2.314 13.498", "Ga 6.012 5.785 13.498", "Ga 8.016 2.314 13.498", "Ga 10.020 5.785 13.498", "Ga 0.000 9.256 13.498", "Ga 2.004 -1.157 13.498", "Ga 4.008 9.256 13.498", "Ga 6.012 -1.157 13.498", "Ga 8.016 -4.628 13.498", "Ga 10.020 -1.157 13.498", "Ga 0.000 2.314 13.498", "Ga 2.004 5.785 13.498", "As 4.008 2.314 15.954", "As 6.012 5.785 15.954", "As 8.016 2.314 15.954", "As 10.020 5.785 15.954", "As 0.000 9.256 15.954", "As 2.004 -1.157 15.954", "As 4.008 9.256 15.954", "As 6.012 -1.157 15.954", "As 8.016 -4.628 15.954", "As 10.020 -1.157 15.954", "As 0.000 2.314 15.954", "As 2.004 5.785 15.954", "Ga 0.000 0.000 16.771", "Ga 2.004 3.471 16.771", "Ga 4.008 0.000 16.771", "Ga 6.012 3.471 16.771", "Ga 8.016 0.000 16.771", "Ga 10.020 3.471 16.771", "Ga 0.000 6.942 16.771", "Ga 2.004 10.413 16.771", "Ga 4.008 6.942 16.771", "Ga 6.012 -3.471 16.771", "Ga 8.016 6.942 16.771", "Ga 10.020 -3.471 16.771", "As 0.000 0.000 19.226", "As 2.004 3.471 19.226", "As 4.008 0.000 19.226", "As 6.012 3.471 19.226", "As 8.016 0.000 19.226", "As 10.020 3.471 19.226", "As 0.000 6.942 19.226", "As 2.004 10.413 19.226", "As 4.008 6.942 19.226", "As 6.012 -3.471 19.226", "As 8.016 6.942 19.226", "As 10.020 -3.471 19.226"]}, "run_times": ["r²SCAN relaxation of the perfect crystal, in the DFT code (2 atoms): 9 s on 8 vCPUs (AMD EPYC).", "r²SCAN relaxation and single point of the perfect alloy, in the DFT code (144 atoms): 170 s on 16 vCPUs (AMD EPYC).", "r²SCAN relaxation and single point of the alloy, slipped on one plane, in the DFT code (144 atoms): 273 s on 16 vCPUs (AMD EPYC).", "HSE06 single points on r²SCAN's structures, in the DFT code (144 atoms): 38 s on one H100.", "PBEsol search for the perfect crystal's volume, in the DFT code (2 atoms): 3 s on 8 vCPUs (AMD EPYC).", "PBEsol single points on r²SCAN's structures, in the DFT code, 2 runs (144 atoms): 48 to 56 s each on 16 vCPUs (AMD EPYC)."]}